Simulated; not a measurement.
{"formula": "Co7Ge4", "space_group": "P-6m2", "property": "relaxed structure and formation energy", "method": {"name": "r²SCAN", "program": "dft", "known_error": "On magnetic metals in our tests, it missed measured formation enthalpies by 0.08 eV per atom and volumes by 2% on average. Its competing phases and elements may have used one too. Put on one zero, their energies agreed within 0.13 meV per atom in nine of ten, but about one magnetic run in fifty ended in another state."}, "notes": ["A learned potential took the relaxation's first steps, and DFT finished it. No distortion of lower symmetry was looked for, except any that an order of spins or orbitals brings, so the crystal may be unstable against one.", "The hull is built from a list of measured and predicted phases of these elements, in the same method. Most of those were relaxed by a learned potential and then loosely by DFT, which in a few left the potential's cell as it was.", "In our tests the cohesive energies of 22 transition metals missed by 0.4 eV per atom on average, and a compound carries its elements' errors in proportion.", "The states at the Fermi level are averaged over about 0.1 eV.", "A label such as Co1 counts that element's sites, in the structure's order.", "The formation energy is relative to ferromagnetic fcc Co (lower in r²SCAN than its usual form) and diamond Ge.", "Our list of phases has no other structure of this formula, so none was compared.", "The relaxed crystal is itself among the listed phases, one from the Materials Project.", "r²SCAN puts the magnetic metals Cr, Fe and Co too low in energy beside many of their compounds, so one that has been made can seem unstable, most of all where that element is among its competing phases. In our tests, the formation energies of CoSb, Co₂P, Zr₂Co, HfCo₂, FeGe, FeSi and Cr₃Si lay about 0.1 to 0.2 eV per atom above measured ones, but those of Pt's alloys with Cr or Fe (CrPt₃, FePt, FePt₃ and Fe₃Pt) lay about as far below.", "r²SCAN can give a metal moments that are too large, or that the real one lacks, and can choose the wrong order."], "caution": "Some of these results are doubtful; see the notes after them.", "values": {"formation_energy_eV_per_atom": 0.039, "energy_above_hull_meV_per_atom": 115, "cohesive_energy_eV_per_atom": 4.38, "band_gap_eV": 0.0, "states_at_fermi_level_per_eV_per_atom": 0.64, "unenhanced_sommerfeld_coefficient_mJ_per_K2_per_mol_of_atoms": 1.5, "density_g_per_cm3": 8.66, "volume_Å3_per_atom": 12.25, "magnetic_order": "antiferromagnetic", "kind_of_order_is_decided_in_this_method": false, "net_moment_μB_per_formula_unit": 0.0, "dimensions_of_bonding": 3, "is_polar": false, "nearest_neighbours_Å": {"Co–Ge": 2.29, "Co–Co": 2.34}, "neighbours": {"Co1": "5 Ge (3 at 2.29 and 2 at 2.40 Å) and 6 Co at 2.62 Å", "Co2": "8 Co at 2.51 to 2.66 Å and 6 Ge (3 at 2.55 and 3 at 2.62 Å)", "Co3": "5 Co (1 at 2.34, 1 at 2.51 and 3 at 2.56 Å) and 6 Ge (3 at 2.57 and 3 at 2.67 Å)", "Co4": "5 Ge (3 at 2.30, 1 at 2.33 and 1 at 2.63 Å) and 6 Co (3 at 2.56 and 3 at 2.66 Å)", "Ge1": "11 Co (3 at 2.29, 6 at 2.62 and 2 at 2.63 Å)", "Ge2": "8 Co (2 at 2.33 and 6 at 2.57 Å)", "Ge3": "10 Co at 2.30 to 2.67 Å"}, "shortest_distances_of_other_pairs_Å": {"Ge–Ge": 3.31}, "lowest_mixture_of_other_formulas": [{"formula": "CoGe", "space_group": "Pnma", "share_of_atoms": 0.727, "formation_energy_eV_per_atom": -0.104, "structure_is_by_analogy": true}, {"formula": "Co", "share_of_atoms": 0.273}], "energy_above_that_mixture_meV_per_atom": 115}, "structure": {"cell": {"a": 3.963, "c": 9.906}, "sites": [["Co", "1a", 0, 0, 0], ["Co", "2h", "1/3", "2/3", 0.1284], ["Co", "2h", "1/3", "2/3", 0.3818], ["Co", "2i", "2/3", "1/3", 0.2651], ["Ge", "1e", "2/3", "1/3", 0], ["Ge", "1f", "2/3", "1/3", 0.5], ["Ge", "2g", 0, 0, 0.242]], "relaxed_in": "r²SCAN", "before_relaxation": {"source": "a calculated one from the Alexandria database", "space_group": "P-6m2", "cell": {"a": 3.971, "c": 9.927}, "sites": [["Co", "1a", 0, 0, 0], ["Co", "2h", "1/3", "2/3", 0.1272], ["Co", "2h", "1/3", "2/3", 0.3811], ["Co", "2i", "2/3", "1/3", 0.2613], ["Ge", "1e", "2/3", "1/3", 0], ["Ge", "1f", "2/3", "1/3", 0.5], ["Ge", "2g", 0, 0, 0.248]]}}, "notes_on_the_results": {"notes": ["The magnetic order is undecided, since the lowest states are too close to rank with confidence.", "In its magnetic order, a distortion strains the crystal by up to 0.8% and shifts atoms by up to 0.03 Å, which is averaged out in the structure that is given."]}, "run_times": {"relaxation_and_ground_state": ["The learned potential PET-OMat, first guess at the structure, which DFT may not use (11 atoms): 8 s on 4 vCPUs (Intel Xeon).", "r²SCAN single point, 6 runs (spin-polarised): from 45 s (11 atoms, 400 k-points, light settings) to 11 min (22 atoms, 200 k-points, light settings) on 4 vCPUs, summing to 18 min.", "r²SCAN single point, 14 runs (spin-polarised): from 25 s (11 atoms, 845 k-points) to 5.8 min (22 atoms, 200 k-points, light settings) on 16 vCPUs, summing to 35 min.", "r²SCAN single point, 6 runs (spin-polarised, light settings): from 29 s (11 atoms, 400 k-points) to 2.8 min (22 atoms, 200 k-points) on one H100 GPU, summing to 11 min.", "r²SCAN single point, 3 runs (22 atoms, 200 k-points, spin-polarised, light settings): 3.9 to 7.8 min each on 32 vCPUs, summing to 17 min.", "r²SCAN relaxation, 2 runs (11 atoms, spin-polarised): 10 min (980 k-points, 6 steps) and 16 min (400 k-points, 8 steps) on 4 vCPUs (Intel Xeon).", "r²SCAN relaxation (11 atoms, 845 k-points, spin-polarised, 6 steps): 23 s on one H100 GPU.", "r²SCAN single point, 4 runs (light settings): from 10 s (11 atoms, 400 k-points) to 93 s (22 atoms, 200 k-points, spin-polarised) on 4 vCPUs, summing to 3.7 min.", "r²SCAN single point, 8 runs (22 atoms, spin-polarised): from 14 s (200 k-points, light settings) to 1.9 min (490 k-points) on 16 vCPUs (AMD EPYC), summing to 6.3 min.", "r²SCAN single point (22 atoms, 200 k-points, spin-polarised, light settings): 5 s on one H100 GPU.", "r²SCAN single point, with its SCF unconverged, 3 runs (spin-polarised, light settings): from 7.7 min (11 atoms, 400 k-points) to 35 min (22 atoms, 200 k-points) on 4 vCPUs (Intel Xeon 6975P-C), summing to 67 min.", "r²SCAN single point, with its SCF unconverged, 5 runs (22 atoms, 200 k-points, spin-polarised, light settings): 4.6 to 7.0 min each on 16 vCPUs (AMD EPYC), summing to 26 min.", "r²SCAN relaxation, 3 runs (22 atoms, 144 k-points, spin-polarised): from 93 s (6 steps) to 1.9 min (7 steps) on 16 vCPUs, summing to 5.1 min.", "r²SCAN relaxation (22 atoms, 200 k-points, spin-polarised, 8 steps): 3.2 min on 4 vCPUs (Intel Xeon 6975P-C).", "r²SCAN single point with band energies (22 atoms, 490 k-points, bands at 174 k-points, spin-polarised): 2.2 min on 16 vCPUs (AMD EPYC).", "Together these used 37 vCPU-hours and 11 min of an H100."]}}